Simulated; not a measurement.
{"formula": "Mg3Ir2PdIn3", "space_group": "P-62m", "property": "electric field gradients and quadrupole couplings", "method": {"name": "r²SCAN", "program": "our DFT code", "known_error": "These runs use's own PAW data, which differ from the ground state's."}, "notes": ["The gradients are for atoms at rest. Vzz is the tensor's principal value of largest size. A coupling is the size of eQVzz/h, for the isotope's tabulated quadrupole moment Q (Stone, IAEA, INDC(NDS)-0833, 2021).", "Spin–orbit coupling is left out, which can move the gradients at and beside Ir and In. In our tests it moved some heavy elements' by next to nothing, and Bi's in Bi₂Se₃ by over half."], "caution": "Some of these results are doubtful; see the notes after them.", "structure": {"cell": {"a": 7.685, "c": 3.162}, "sites": [["Mg", "3f", 0.3858, 0, 0], ["Ir", "2d", "1/3", "2/3", 0.5], ["Pd", "1a", 0, 0, 0], ["In", "3g", 0.7087, 0, 0.5]], "relaxed_in": "r²SCAN", "starting_structure": "a calculated one from the Alexandria database"}, "values": {"sites": {"Mg": {"Vzz_1e21_V_per_m2": 1.28, "asymmetry": 0.99, "isotope": "25Mg", "quadrupole_coupling_size_MHz": 6.18, "highest_NQR_line_MHz": 1.64}, "Ir": {"Vzz_1e21_V_per_m2": 3.36, "asymmetry": 0.0, "Vzz_axis": "along c", "isotope": "191Ir", "quadrupole_coupling_size_MHz": 66.3, "highest_NQR_line_MHz": 33.1}, "Pd": {"Vzz_1e21_V_per_m2": 0.52, "asymmetry": 0.0, "isotope": "105Pd", "quadrupole_coupling_size_MHz": 8.26, "highest_NQR_line_MHz": 2.48}, "In": {"Vzz_1e21_V_per_m2": 13.5, "asymmetry": 0.08, "isotope": "115In", "quadrupole_coupling_size_MHz": 252, "highest_NQR_line_MHz": 42.0}}}, "ground_state": {"method": "r²SCAN", "program": "our DFT code", "energy_above_hull_meV_per_atom": 79, "magnetic_order": "none"}, "notes_on_the_results": {"notes": ["At Ir, a coarser mesh of k-points changes the gradient by 12%.", "By Löwdin's projections in our DFT code, Ir's d orbitals hold 8.47 electrons, and dxy + dx²−y² − (dxz + dyz)/2 − dz² is +0.03, with z along the axis of Vzz. These counts move charge from anions to cations, so they compare only between sites with like neighbours, and to about 0.03 electron. A positive imbalance makes Vzz more positive, but uneven p orbitals, which aren't counted, often outweigh it.", "The gradient at Pd is what is left of large parts that cancel. In our repeats of gradients over 0.3 × 10²¹ V/m² that passed our other checks, our DFT code's and VASP's sizes differed by over a quarter at 3 of 36 sites of Pd.", "The gradient at Ir is less sure than the known error says.", "At Mg, Pd and In, a coarser mesh of k-points may change the gradient by up to a quarter, or by 0.04 × 10²¹ V/m² where it is small.", "Where the asymmetry is near 1, Vzz's sign and axis say little."]}, "run_times": {"this_property": ["Our DFT code, r²SCAN single point with electric field gradients (9 atoms, 3,146 k-points): 2.1 min on 4 vCPUs (Intel Xeon).", "Our DFT code, r²SCAN single point with electric field gradients on a coarser k-mesh as a check (9 atoms, 1,620 k-points): 76 s on 4 vCPUs (Intel Xeon).", "Our DFT code, r²SCAN single point (9 atoms, 784 k-points): 31 s on 4 vCPUs (AMD EPYC).", "Together these used 15 vCPU-minutes."]}}